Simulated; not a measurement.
{"formula": "Cs3As2Cl9", "space_group": "P-3m1", "property": "relaxed structure and formation energy", "method": {"name": "r²SCAN+rVV10", "program": "dft", "known_error": "On compounds with a large volume per atom in our tests, it missed measured formation enthalpies by 0.06 eV per atom and volumes by 1.7% on average. Its competing phases and elements may have used any of our builds. Put on one zero, their energies agreed within 0.13 meV per atom in nine of ten, but about one magnetic run in fifty ended in another state."}, "notes": ["A learned potential took the relaxation's first steps, and DFT finished it. No distortion of lower symmetry was looked for, except any that an order of spins or orbitals brings, so the crystal may be unstable against one.", "The hull is built from a list of measured and predicted phases of these elements, in the same method. Most of those were relaxed by a learned potential and then loosely by DFT, which in a few left the potential's cell as it was.", "A label such as Cs1 counts that element's sites, in the structure's order.", "The formation energy is relative to bcc Cs, grey As and Cl₂ molecules.", "The gap of a halide in r²SCAN+rVV10 is typically 25 to 35% too narrow, by our tests."], "values": {"formation_energy_eV_per_atom": -1.607, "energy_above_hull_meV_per_atom": 0, "cohesive_energy_eV_per_atom": 3.05, "band_gap_eV": 2.65, "gap_is_direct": true, "least_direct_gap_eV": 2.65, "density_g_per_cm3": 3.49, "volume_Å3_per_atom": 29.49, "magnetic_order": "none", "dimensions_of_bonding": 3, "is_polar": false, "nearest_neighbours_Å": {"As–Cl": 2.34, "Cs–Cl": 3.58}, "neighbours": {"Cs1": "12 Cl (6 at 3.66 and 6 at 3.71 Å) [CsCl₁₂ cuboctahedron]", "Cs2": "12 Cl (3 at 3.58 and 9 at 3.66 Å) [CsCl₁₂ cuboctahedron]", "As": "6 Cl (3 at 2.34 and 3 at 2.69 Å)", "Cl1": "2 As at 2.69 Å (180° apart) and 4 Cs (2 at 3.58 and 2 at 3.66 Å)", "Cl2": "1 As at 2.34 Å and 4 Cs (3 at 3.66 and 1 at 3.71 Å)"}, "lowest_mixture_of_other_formulas": [{"formula": "Cs2AsCl5", "space_group": "I4mm", "share_of_atoms": 0.857, "formation_energy_eV_per_atom": -1.662, "structure_is_from": "Alexandria"}, {"formula": "AsCl3", "space_group": "P2_12_12_1", "share_of_atoms": 0.143, "formation_energy_eV_per_atom": -0.905, "structure_is_from": "the Materials Project"}], "energy_above_that_mixture_meV_per_atom": -53}, "structure": {"cell": {"a": 7.311, "c": 8.918}, "sites": [["Cs", "1a", 0, 0, 0], ["Cs", "2d", "1/3", "2/3", 0.3239], ["As", "2d", "1/3", "2/3", 0.8124], ["Cl", "3e", 0.5, 0, 0], ["Cl", "6i", 0.1782, 0.8218, 0.6697]], "relaxed_in": "r²SCAN+rVV10", "before_relaxation": {"source": "a calculated one from the Materials Project", "space_group": "P321", "cell": {"a": 7.568, "c": 9.139}, "sites": [["Cs", "1a", 0, 0, 0], ["Cs", "2d", "1/3", "2/3", 0.32], ["As", "2d", "1/3", "2/3", 0.8171], ["Cl", "3e", 0.4843, 0, 0], ["Cl", "6g", 0.1732, 0.8052, 0.6758]]}}, "notes_on_the_results": {"notes": ["The crystal's relaxation began in space group P321 with 14 atoms in the primitive cell, and ended within 0.03 Å of the higher symmetry of space group P-3m1.", "Through its 6 Cl, As shares corners with 3 As (As–Cl–As 180°). That count leaves out Cs.", "No other structure of this formula was found to lie lower.", "The relaxed crystal is itself among the listed phases, one built by analogy with a form of Cs₃Bi₂Cl₉.", "No moments survive from a start with parallel spins.", "The band gap is direct, at Γ."]}, "run_times": {"relaxation_and_ground_state": ["r²SCAN+rVV10 single point, 2 runs (14 atoms): 12 s (5×5×5 k-mesh) and 20 s (18 k-points, spin-polarised) on 4 vCPUs (AMD EPYC).", "r²SCAN+rVV10 relaxation (14 atoms, 18 k-points, 8 steps): 25 s on 4 vCPUs (AMD EPYC).", "r²SCAN+rVV10 single point with band energies (14 atoms, 36 k-points, bands at 24 k-points): 9 s on 16 vCPUs (AMD EPYC).", "r²SCAN+rVV10 single point with band energies, 2 runs (14 atoms, 36 k-points): 8 s (bands at 14 k-points) and 8 s (bands at 11 k-points) on 4 vCPUs (AMD EPYC).", "Together these used 7.3 vCPU-minutes."]}}